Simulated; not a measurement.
{"formula": "HfMoAs4", "space_group": "Cm", "property": "relaxed structure and formation energy", "method": {"name": "r²SCAN", "program": "dft", "known_error": "On compounds other than oxides and halides in our tests, it missed measured formation enthalpies by 0.06 eV per atom and volumes by 1.6% on average. Its competing phases and elements may have used any of our builds. Put on one zero, their energies agreed within 0.13 meV per atom in nine of ten, but about one magnetic run in fifty ended in another state."}, "notes": ["A learned potential took the relaxation's first steps, and DFT finished it. No distortion of lower symmetry was looked for, except any that an order of spins or orbitals brings, so the crystal may be unstable against one.", "The values with spin–orbit coupling rest on a further run, with no atom moved. All the others leave it out.", "The hull is built from a list of measured and predicted phases of these elements, in the same method. Most of those were relaxed by a learned potential and then loosely by DFT, which in a few left the potential's cell as it was.", "In our tests the cohesive energies of 22 transition metals missed by 0.4 eV per atom on average, and a compound carries its elements' errors in proportion.", "A label such as As1 counts that element's sites, in the structure's order.", "Our list of phases has no other structure of this formula, so none was compared."], "caution": "Some of these results are doubtful; see the notes after them.", "structure": {"cell": {"a": 9.368, "b": 3.405, "c": 7.903, "beta": 119.11}, "sites": [["Hf", "2a", 0, 0, 0], ["Mo", "2a", 0.3138, 0, 0.3946], ["As", "2a", 0.0083, 0, 0.6559], ["As", "2a", 0.2894, 0, 0.7102], ["As", "2a", 0.5651, 0, 0.3084], ["As", "2a", 0.7617, 0, 0.11]], "relaxed_in": "r²SCAN", "before_relaxation": {"source": "a guess, made by putting other elements into another crystal's structure, and relaxing or resizing it with learned potentials", "space_group": "Cm", "cell": {"a": 9.335, "b": 3.467, "c": 7.849, "beta": 119.05}, "sites": [["Hf", "2a", 0, 0, 0], ["Mo", "2a", 0.3153, 0, 0.3942], ["As", "2a", 0.0102, 0, 0.6551], ["As", "2a", 0.2917, 0, 0.712], ["As", "2a", 0.5687, 0, 0.3079], ["As", "2a", 0.7604, 0, 0.1077]]}}, "values": {"formation_energy_eV_per_atom": -0.521, "energy_above_hull_meV_per_atom": 33, "cohesive_energy_eV_per_atom": 4.43, "band_gap_eV": 0.0, "states_at_fermi_level_per_eV_per_atom": 0.02, "unenhanced_sommerfeld_coefficient_mJ_per_K2_per_mol_of_atoms": 0.05, "density_g_per_cm3": 8.66, "volume_Å3_per_atom": 18.35, "magnetic_order": "none", "formation_energy_with_spin_orbit_eV_per_atom": -0.522, "band_gap_with_spin_orbit_eV": 0.0, "states_at_fermi_level_with_spin_orbit_per_eV_per_atom": 0.02, "dimensions_of_bonding": 3, "is_polar": true, "nearest_neighbours_Å": {"As–As": 2.45, "Mo–As": 2.61, "Hf–As": 2.76}, "neighbours": {"Hf": "8 As (6 at 2.76 and 2 at 2.79 Å), 1 Mo at 3.07 Å and 2 Hf at 3.40 Å", "Mo": "8 As at 2.61 to 2.75 Å and 1 Hf at 3.07 Å", "As1": "3 As (1 at 2.45 and 2 at 2.85 Å), 2 Mo at 2.61 Å and 1 Hf at 2.76 Å", "As2": "3 As (1 at 2.45 and 2 at 2.85 Å), 1 Mo at 2.61 Å and 2 Hf at 2.76 Å", "As3": "3 Mo (2 at 2.69 and 1 at 2.75 Å), 2 Hf at 2.79 Å and 3 As (1 at 2.94 and 2 at 3.02 Å)", "As4": "2 Mo at 2.67 Å, 3 Hf at 2.76 Å and 3 As (1 at 2.94 and 2 at 3.02 Å)"}, "shortest_distances_of_other_pairs_Å": {"Mo–Mo": 3.4}, "lowest_mixture_of_other_formulas": [{"formula": "HfAs2", "space_group": "Pnma", "share_of_atoms": 0.5, "formation_energy_eV_per_atom": -0.842, "structure_is_from": "the Materials Project"}, {"formula": "MoAs2", "space_group": "C2/m", "share_of_atoms": 0.5, "formation_energy_eV_per_atom": -0.267, "structure_is_from": "the Materials Project"}], "energy_above_that_mixture_meV_per_atom": 33}, "notes_on_the_results": {"notes": ["The states at the Fermi level are averaged over about 0.1 eV. Its bands overlap so little that this average may be what gives it most of them, so they and the Sommerfeld coefficient are only rough.", "Through its 8 As, Hf shares faces with 2 Hf and 1 Mo, edges with 6 Mo, and corners with 4 Hf. Through its 8 As, Mo shares faces with 1 Hf and 2 Mo, edges with 6 Hf, and corners with 4 Mo.", "The formation energy is relative to hcp Hf, bcc Mo and black As (not its usual form).", "The relaxed crystal is itself among the listed phases, one built by analogy with a form of HfMoSb₄.", "No moments survive from a start with parallel spins.", "Any gap is under 0.05 eV, as the valence and conduction bands touch or nearly do. They are at most 0.03 eV apart.", "With spin–orbit coupling any gap is at most 0.03 eV.", "Its bands, in r²SCAN, touch or overlap only slightly, and that functional can close a real gap."]}, "run_times": {"relaxation_and_ground_state": ["The learned potential PET-MAD, first guess at the structure, which DFT may not use (6 atoms): 10 s on 4 vCPUs (AMD EPYC).", "r²SCAN single point, 4 runs (6 atoms): from 10 s (108 k-points, light settings) to 17 s (108 k-points, spin-polarised, light settings) on 4 vCPUs (AMD EPYC), summing to 58 s.", "r²SCAN relaxation (6 atoms, 180 k-points, 7 steps): 26 s on 4 vCPUs (AMD EPYC).", "r²SCAN single point with band energies, 2 runs (6 atoms, 240 k-points): 13 s (bands at 317 k-points) and 45 s (bands at 1,896 k-points) on 16 vCPUs (AMD EPYC).", "r²SCAN single point with band energies, 3 runs (6 atoms, 240 k-points): from 17 s (bands at 99 k-points) to 26 s (bands at 30 k-points) on 4 vCPUs (AMD EPYC), summing to 62 s.", "r²SCAN single point with density of states (6 atoms, 180 k-points, 1,440-point k-mesh for the density of states): 18 s on 16 vCPUs (AMD EPYC).", "r²SCAN+SOC single point with density of states (6 atoms, 180 k-points, 1,440-point k-mesh for the density of states): 1.8 min on 16 vCPUs (AMD EPYC).", "r²SCAN+SOC single point with band energies (6 atoms, 180 k-points, bands at 14 k-points): 16 s on 16 vCPUs (AMD EPYC).", "Together these used 63 vCPU-minutes."]}}